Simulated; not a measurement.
{"formula": "Ga3AlP4", "space_group": "I-42m", "property": "core-level shift in X-ray photoemission", "of": {"line": "P 2p", "reference": "CoP, in space group 62"}, "method": {"name": "r²SCAN without spin–orbit coupling, with a core electron taken out of one atom in a supercell of 64 atoms, and the valence electrons relaxed (ΔSCF). Our own script subtracts the reference crystal's result", "program": "VASP 6.6.1, with our DFT code and pydefect 0.10.1 for a charged supercell's images", "known_error": "In our tests on 31 lines of mostly covalent crystals with a gap and no oxygen or halogen, it missed the measured shifts by 0.3 eV on average, usually too high, and by about 0.9 in diamond, AlN and ZnS, while in ionic oxides most shifts were about 1 eV too high."}, "notes": ["The hole leaves the supercell charged. The screening part includes a correction of +0.21 eV for its periodic images, with the electrons' permittivity of 8.8 that our DFT code gives in r²SCAN.", "Counted from the valence band's top, as the known error's measurements of such crystals are too, a shift tells as much of that top as of the atom's charge. Counted from the Fermi level, as most spectra are, the line would lie higher by up to that top's real distance from the conduction band. The top is r²SCAN's, whose error differs between kinds of state, so a small shift between two crystals with unlike tops may be the functional's.", "A positive shift is a higher binding energy than the reference's. The initial-state part is from the level's depth in the ground state, and the screening part is positive where the hole is screened less well than in the reference. Satellites, vibrations and surfaces are left out.", "The level's depth is from the crystal's own cell, and the screening part from two runs of the supercell with the same settings, with the hole and without. There the hole's atom is a species of its own, and the others may have softer PAW files.", "The reference was calculated at its measured structure.", "The remaining notes are on the crystal's structure and ground state.", "The gap in r²SCAN is typically 20 to 30% too narrow, by our tests."], "values": {"binding_energy_from_the_valence_band_top_eV": 127.75, "binding_energy_shift_eV": -1.75, "initial_state_part_eV": -2.31, "screening_part_eV": 0.56, "counted_from": "the valence band's top", "reference_counted_from": "the Fermi level"}, "structure": {"cell": {"a": 5.459, "c": 10.918}, "sites": [["Ga", "2a", 0, 0, 0], ["Ga", "4d", 0, 0.5, 0.25], ["Al", "2b", 0, 0, 0.5], ["P", "8i", 0.2503, 0.2503, 0.375]], "relaxed_in": "r²SCAN", "starting_structure": "a calculated one from the Alexandria database"}, "ground_state": {"method": "r²SCAN", "program": "our DFT code", "energy_above_hull_meV_per_atom": 3, "magnetic_order": "none"}, "run_times": {"this_property": ["Our DFT code, r²SCAN DFPT permittivity and Born charges with their ground state (8 atoms, 147 k-points, 147-point k-mesh for the density and further k-points of its own for the field's response): 8 s on 16 vCPUs (AMD EPYC).", "pydefect, image-charge correction: 1 s on 4 vCPUs (Intel Xeon).", "Its runs, timed or not, include those on its reference."]}}